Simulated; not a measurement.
{"formula": "Cu6Fe2SnS8", "space_group": "P-4m2", "property": "orbital make-up of the electronic states", "method": {"name": "r²SCAN, with Löwdin's projections of the states", "program": "our DFT code", "known_error": "In our tests on 61 crystals, our DFT code and VASP agreed within 0.05 eV on a centre and 1 point on a share nine times in ten, but another choice of orbitals often changes a share by 10 to 60% of itself, and typically moves a centre by 0.1 eV, or by 0.3 for an early metal's d and 0.7 for a metal's p."}, "notes": ["Our DFT code projects the states on free atoms' orbitals, made orthogonal by Löwdin's method, and our own script averages over energy, so counts and shares are approximate.", "A shell's centre is the mean energy of the middle 80% of its filled states, over all its element's atoms, and its marks are the means around their 10% and 90% points. Its count includes its share of the bonds, so a formally empty shell has one too.", "Energies are from the valence-band top, and states are counted down to −12 eV, or −17 for Sn 5s, Sn 5p and S 3p. A shell may have gaps between its marks, so its centre is a mean and needn't be a level. Weight in a distant band can pull a mark far out, and the centre too.", "The shares of the highest filled and the lowest empty state are means over any states that are degenerate with them. Those within 0.3 eV can differ, since a flatter band nearby can outweigh that state.", "The rest of the states lies in shells that aren't named, such as most elements' outer s, or in no orbital, as between the atoms. Most metals' empty p shells aren't projected on, so their neighbours' counts and shares take in part of that weight.", "These states are calculated without spin–orbit coupling, which would split Sn 5p.", "The remaining notes are on the crystal's structure and ground state.", "r²SCAN can choose the wrong magnetic order, or give one to a crystal that really has none."], "caution": "The crystal's structure or ground state is in some doubt; see the notes after the results.", "values": {"filled_shells": {"Cu 3d": {"electrons_per_atom": 9.7, "centre_eV": -2.29, "lower_mark_eV": -4.3, "upper_mark_eV": -1.1}, "Fe 3d": {"electrons_per_atom": 6.5, "centre_eV": -3.88, "lower_mark_eV": -6.1, "upper_mark_eV": -1.2}, "Sn 5s": {"electrons_per_atom": 1.2, "centre_eV": -9.03, "lower_mark_eV": -14.6, "upper_mark_eV": -4.4}, "Sn 5p": {"electrons_per_atom": 2.0, "centre_eV": null, "lower_mark_eV": null, "upper_mark_eV": -1.8}, "S 3p": {"electrons_per_atom": 4.8, "centre_eV": -4.37, "lower_mark_eV": -6.4, "upper_mark_eV": -1.0}}, "shares_within_0.3_eV_of_the_valence_band_top_percent": {"Cu 3d": 43, "S 3p": 42, "Fe 3d": 10, "Sn 5p": 1, "the rest": 4}, "shares_within_0.3_eV_of_the_conduction_band_bottom_percent": {"Fe 3d": 71, "S 3p": 15, "Cu 3d": 6, "the rest": 7}, "shares_of_the_highest_filled_state_percent": {"Cu 3d": 44, "S 3p": 43, "Fe 3d": 10, "the rest": 3}, "shares_of_the_lowest_empty_state_percent": {"Fe 3d": 83, "S 3p": 7, "Cu 3d": 1, "Sn 5s": 1, "the rest": 8}}, "structure": {"cell": {"a": 7.555, "c": 5.341}, "sites": [["Cu", "2g", 0, 0.5, 0.5035], ["Cu", "4h", 0.2515, 0.2515, 0], ["Fe", "1a", 0, 0, 0], ["Fe", "1d", 0, 0, 0.5], ["Sn", "1c", 0.5, 0.5, 0.5], ["S", "4j", 0.2427, 0, 0.251], ["S", "4k", 0.2358, 0.5, 0.242]], "relaxed_in": "r²SCAN", "starting_structure": "a measured one from the Crystallography Open Database"}, "ground_state": {"method": "r²SCAN", "program": "our DFT code", "energy_above_hull_meV_per_atom": 9, "magnetic_order": "ferrimagnetic"}, "notes_on_the_results": {"notes": ["Part of Sn 5p lies far down, among the s bands, which pull its lower mark down to −13.8 eV, and can pull its centre too, which comes out at −6.56 eV, so neither is given as a value.", "The remaining notes are on the crystal's structure and ground state.", "Calculated moments can open a gap as narrow as this crystal's in one that is really a metal, as r²SCAN's do in TaSe₂, though a real gap may also be wider."]}, "run_times": {"this_property": ["Our DFT code, r²SCAN single point with density of states (17 atoms, 96 k-points, 704-point k-mesh for the density of states, spin-polarised): 1.8 min on 16 vCPUs (AMD EPYC)."]}}